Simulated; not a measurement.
{"conductor": "TiN (rock salt)", "boundary": "Σ99 (557)[1-10] symmetric tilt boundary", "disorientation_deg": 62.6, "series": ["The resistance of grain boundaries in TiN (rock salt): symmetric tilt about [1-10]", "The resistance of the Σ99 (557)[1-10] symmetric tilt boundary in cubic conductors"], "method": "Landauer transmission at zero bias between two semi-infinite perfect crystals, from plane-wave PAW DFT in our DFT code, in r²SCAN, PBEsol and LAK (the meta-GGA of Lebeda, Aschebrock and Kümmel), all on one structure. The junction's potential comes from a slab of 229 atoms, with about 15 Å or more of each crystal, k-points that span 57 Å or more, Fermi–Dirac occupations at 300 K and no search for lower electronic states. Each crystal's potential comes from a bulk run of its own. The plane waves fade out smoothly around 510 eV in r²SCAN, 480 eV in PBEsol and 570 eV in LAK. The conductance per area, G, is averaged over the electrons' energies at 300 K, with the atoms at rest, and is summed over 421 inequivalent k-points in r²SCAN, on a fixed mesh of 40×40. With G₁ and G₂ the perfect crystals' ballistic conductances, the specific resistance is 1/G − (1/G₁ + 1/G₂)/2, a formula that takes the arriving electrons' directions to be randomised. 1 fΩ m² is 10⁻¹⁵ Ω m². In r²SCAN, PBEsol and LAK we left out the program's second self-consistent run, at 300 K and on refined k-points.", "structure_found_by": "The clean boundary is flat, ordered and at 0 K. 1,117 trials on interatomic potentials, ranked by the learned potential PET-MAD, proposed its forms, at the crystal's own composition. r²SCAN relaxed the best in a periodic bicrystal, whose boundaries are about 13 Å apart, and this is the lowest that ended soundly, or the simplest that ties with it. It was then set between two perfect crystals at r²SCAN's lattice, which were held at the offset of that bicrystal's grains, and r²SCAN relaxed the 19 Å between them again, in a slab with about 7 Å or more of each.", "tests": "On 15 ordered grain boundaries in 11 conductors, 25 Å of each crystal in the slab changed the resistance by at most 0.5%. Relaxing a region about 10 Å thicker around each of those boundaries changed its resistance by at most 2%. As a second code, SIESTA with TBtrans repeated 200 of our smaller ordered boundaries in PBEsol, on the same structures and by the same formula. Of those, 95 had a guest, and 183 were drawn at random. It gave no result on 2 more. Our DFT code's whole resistance differed from SIESTA's by a median 1.3%, and by at most 20%.", "lab_check": "We found no usable measurement of the resistance of a boundary or fault in such a compound. On elemental metals' clean boundaries this method missed its lab check, as in earlier studies, since real polycrystals resisted up to several times as much.", "doubts": ["Some of these results are doubtful; see the notes after them."], "results": {"r²SCAN": {"specific_resistance_fOhm_m2": 0.98, "conductance_per_fOhm_m2": 0.5737, "perfect_crystal's_ballistic_conductance_per_fOhm_m2": 1.31, "percent_of_channels_reflected": 56.2, "change_in_the_resistance_on_every_other_k_point_percent": -0.1}, "PBEsol": {"specific_resistance_fOhm_m2": 0.933, "conductance_per_fOhm_m2": 0.5897, "perfect_crystal's_ballistic_conductance_per_fOhm_m2": 1.31, "percent_of_channels_reflected": 55.0, "change_in_the_resistance_on_every_other_k_point_percent": -0.2}, "LAK": {"specific_resistance_fOhm_m2": 1.01, "conductance_per_fOhm_m2": 0.5658, "perfect_crystal's_ballistic_conductance_per_fOhm_m2": 1.31, "percent_of_channels_reflected": 56.9, "change_in_the_resistance_on_every_other_k_point_percent": 0.1}}, "range_across_methods_as_percent_of_their_mean": 7.5, "resistivity_that_one_such_boundary_across_a_line_every_10_nm_would_add_uOhm_cm": {"r²SCAN": 9.8, "PBEsol": 9.33, "LAK": 10.1}, "copper_calculated_likewise": {"boundary": "Σ5 (210)[001] symmetric tilt boundary", "specific_resistance_fOhm_m2": {"r²SCAN": 0.142, "PBEsol": 0.14, "LAK": 0.146}, "this_boundary's_over_that": {"r²SCAN": 6.9, "PBEsol": 6.7, "LAK": 6.9}}, "the_boundary": {"about": "In r²SCAN, for the clean boundary in the periodic bicrystal. A bond joins unlike atoms within 2.64 Å. An atom is disturbed if its neighbours lie, as a root mean square, over a tenth of the shortest bond from their places in either grain.", "lattice_constants_A": [4.232, 4.232, 4.232], "energy_J_m2": 2.397, "excess_volume_A3_per_A2": 0.33, "repeat's_area_A2": 44.6, "the_boundary's_plane_is": "a mirror", "disturbed_atoms_per_nm2": 42.6, "net_bonds_missing_per_nm2": 9.0, "shortest_distances_A": {"bicrystal": {"N–N": 2.31, "N–Ti": 1.98, "Ti–Ti": 2.52}, "bulk": {"N–N": 2.99, "N–Ti": 2.12, "Ti–Ti": 2.99}}}, "its_electrons": {"method": "r²SCAN", "percent_reflected_at_0.15_eV_below_the_Fermi_level_at_it_and_0.15_eV_above": [55, 56, 56], "least_and_most_Bader_charge_e": {"between_the_crystals": {"N": [-1.85, -1.62], "Ti": [1.47, 1.88]}, "in_the_lower_crystal": {"Ti": 1.83, "N": -1.83}}}, "structure": {"repeat_in_the_plane_A": [[2.9926, 0.0, 0.0], [1.4963, 14.888, 0.0]], "lower_crystal": {"fills_the_heights_below_A": 3.25, "vectors_A": [[-2.9926, 0.0, 0.0], [-1.4963, -14.888, 0.0], [-1.4963, -2.5565, 0.4254]], "atoms_A": [["Ti", 0.748, 6.842, 2.718], ["N", 0.748, 7.444, 6.333]]}, "atoms_between_A": [["N", 3.741, 10.452, 3.355], ["Ti", 0.748, 1.723, 3.556], ["N", 2.244, 7.9, 3.784], ["Ti", 3.741, 14.055, 3.982], ["N", 0.748, 5.348, 4.205], ["Ti", 2.244, 11.511, 4.421], ["N", 2.244, 2.78, 4.626], ["Ti", 3.741, 8.962, 4.858], ["N", 0.748, 0.214, 5.053], ["Ti", 2.244, 6.404, 5.27], ["N", 3.741, 12.544, 5.489], ["Ti", 0.748, 3.842, 5.681], ["N", 2.244, 10.005, 5.926], ["Ti", 2.244, 1.277, 6.116], ["N", 0.748, 7.471, 6.338], ["Ti", 2.244, 13.589, 6.539], ["N", 2.244, 4.898, 6.736], ["Ti", 3.741, 11.034, 7.006], ["N", 0.748, 2.31, 7.162], ["Ti", 2.244, 8.499, 7.444], ["N", 3.741, 14.661, 7.593], ["Ti", 0.748, 5.965, 7.78], ["N", 2.244, 12.082, 8.045], ["Ti", 2.244, 3.37, 8.176], ["N", 3.741, 9.537, 8.53], ["Ti", 0.748, 0.808, 8.707], ["N", 2.244, 7.047, 8.895], ["Ti", 3.741, 13.165, 9.046], ["N", 0.748, 4.422, 9.226], ["Ti", 2.244, 10.588, 9.612], ["N", 2.244, 1.84, 9.735], ["Ti", 3.741, 8.081, 10.09], ["N", 2.244, 14.238, 10.153], ["Ti", 2.244, 5.516, 10.255], ["N", 3.741, 11.604, 10.603], ["Ti", 0.748, 2.918, 10.71], ["N", 2.244, 9.081, 11.258], ["Ti", 2.244, 0.366, 11.348], ["N", 0.748, 6.504, 11.367], ["Ti", 2.244, 12.689, 11.409], ["N", 2.244, 3.98, 11.515], ["N", 0.748, 1.217, 12.667], ["N", 3.741, 13.602, 12.667], ["Ti", 3.741, 9.911, 12.667], ["Ti", 2.244, 7.407, 12.667], ["Ti", 0.748, 4.879, 12.667], ["N", 2.244, 3.98, 13.819], ["Ti", 2.244, 12.689, 13.924], ["N", 0.748, 6.504, 13.967], ["Ti", 2.244, 0.366, 13.986], ["N", 2.244, 9.081, 14.076], ["Ti", 0.748, 2.918, 14.623], ["N", 3.741, 11.604, 14.73], ["Ti", 2.244, 5.516, 15.079], ["N", 2.244, 14.238, 15.18], ["Ti", 3.741, 8.081, 15.243], ["N", 2.244, 1.84, 15.598], ["Ti", 2.244, 10.588, 15.721], ["N", 0.748, 4.422, 16.108], ["Ti", 3.741, 13.165, 16.287], ["N", 2.244, 7.047, 16.439], ["Ti", 0.748, 0.808, 16.627], ["N", 3.741, 9.537, 16.803], ["Ti", 2.244, 3.37, 17.158], ["N", 2.244, 12.082, 17.288], ["Ti", 0.748, 5.965, 17.554], ["N", 3.741, 14.661, 17.74], ["Ti", 2.244, 8.499, 17.89], ["N", 0.748, 2.31, 18.171], ["Ti", 3.741, 11.034, 18.328], ["N", 2.244, 4.898, 18.597], ["Ti", 2.244, 13.589, 18.794], ["N", 0.748, 7.471, 18.996], ["Ti", 2.244, 1.277, 19.217], ["N", 2.244, 10.005, 19.408], ["Ti", 0.748, 3.842, 19.653], ["N", 3.741, 12.544, 19.845], ["Ti", 2.244, 6.404, 20.063], ["N", 0.748, 0.214, 20.281], ["Ti", 3.741, 8.962, 20.476], ["N", 2.244, 2.78, 20.708], ["Ti", 2.244, 11.511, 20.913], ["N", 0.748, 5.348, 21.129], ["Ti", 3.741, 14.055, 21.352], ["N", 2.244, 7.9, 21.55], ["Ti", 0.748, 1.723, 21.777], ["N", 3.741, 10.452, 21.979]], "upper_crystal": {"fills_the_heights_above_A": 22.084, "vectors_A": [[2.9926, 0.0, 0.0], [1.4963, 14.888, 0.0], [1.4963, 2.5565, 0.4254]], "atoms_A": [["Ti", 0.748, 8.046, 15.385], ["N", 0.748, 7.444, 19.0]]}}, "notes_on_the_results": {"doubts": ["In the transmission's longer slab r²SCAN leaves a force of 0.17 eV/Å on a relaxed atom."]}, "run_times": ["r²SCAN relaxation between two leads, in our DFT code (153 atoms): 20 s on one H100.", "r²SCAN transmission in our DFT code (229 atoms): 139 s on one H100.", "PBEsol transmission in our DFT code (229 atoms): 156 s on one H100.", "LAK transmission in our DFT code (229 atoms): 150 s on one H100."]}